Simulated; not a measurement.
{"what": "the Si 2p, N 1s and O 1s XPS lines at a defect", "defect": "a vacancy of N", "place": "0.7 Å into the amorphous Si₂N₂O from interface 2, Si(001) under Si₂N₂O", "stack": "Si₂N₂O on Si(001)", "series": ["XPS lines: the N vacancy in a stack of Si₂N₂O on Si(001), by its depth at interface 2, Si(001) under Si₂N₂O"], "model": "The clean cell has 244 atoms and is 11.5 × 11.5 Å in the plane. It repeats 18 Å of Si and 10 Å of amorphous Si₂N₂O, with no vacuum. In the plane the Si has r²SCAN's lattice constant (a = 5.444 Å). The film is one small, fully bonded network of about 2.9 g/cm³, which stands in for the glass. The channel's atoms with one, two and three bonds to O or N number 2, 6 and 1 at interface 1, and 2, 6 and 1 at interface 2. The cell is one of 48 networks that were annealed by switching bonds under a model of springs, with eight H atoms on chosen sorts of site. The learned potential PET-MAD relaxed the lowest, and r²SCAN chose among eight for a low energy, a clean gap, a small field in the channel and a usual density. The first choice broke bonds as it aged, and this is a later one. The cell was aged until 47 anneals and pushes with PET-MAD proposed nothing that r²SCAN put 0.01 eV lower. r²SCAN then relaxed its atoms and its period. A real interface has many local structures, and this is only one.", "method": "XPS binding energies by ΔSCF in VASP 6.6.1, with plane waves to 420 eV and PAW potentials, in the screened hybrid HSE06, the meta-GGA r²SCAN and the GGA PBEsol, each self-consistent. A binding energy is the total energy with one core electron taken from one atom, less the ground state's, with the atoms held. The valence electrons relax about the hole. The hole is spherical and has no spin, and the other core electrons are frozen, so there are no multiplets, spin–orbit splittings, satellites or widths. The structures were relaxed beforehand in our DFT code's HSE06. The runs have the one k-point (¼, ¼, ¼). The electron leaves the cell, and the hole's periodic images are removed by this study's own solution of Komsa and Pasquarello's model, with the layers' calculated optical permittivities. That leaves a lone hole at its nearest interface, with the thick layer on each side going on for ever, and with any layer of under 8.5 Å between them as it is. No layer has free carriers. The defect has the lowest form that a search found near its site, from starts that were built by rule or proposed by learned potentials. It's named as it was built, and its bonds show what it became. Only a few of the added and near atoms have a hole. Most near ones were picked for a bond to an added atom or for the largest change of their potential in our DFT code, so they aren't typical. Each charge has the spin that a search for lower electronic states found in our DFT code, and keeps it with the hole. Of the charges that stayed at the defect, those given are up to three that HSE06 has lowest as the Fermi level crosses the gap of Si, with the one at its top, and the neutral one of a bare O vacancy. None under −4 was tried, and those over +4 only for some impurities and added protons. The defect's own images are removed by that model too, with static permittivities, and its cell is lined up with the clean stack at the far atoms. The PAW files are H, N, O and Si_GW. VASP's warning from BRMIX comes once, as a charged cell's run starts from neutral atoms' densities, and is harmless there. Where mixing didn't settle, a run went on by direct minimisation, and any error from FEXCP is that first try's.", "known_errors": "Against measurements, this study's HSE06 values (r²SCAN's at metals) were off on average by 0.32 eV (28.4%) in 55 shifts of atoms at interfaces or defects (with the right sign in 50 of the 51 of 0.3 eV or more), 0.33 eV (12.1%) in 16 shifts between layers (with the right sign in 16 of the 16 of 0.3 eV or more) and 0.42 eV (42% of a typical shift of 1 eV) in 38 lines counted from another element's or from a metal's Fermi level. Our marks are 25% with nine right signs in ten for each of the first two groups, and 0.5 eV for the third. By those, the first misses. Without GeO₂'s values, whose miss led us to change Ge's PAW file, the first group was 0.29 eV (26.6%) off, and the first misses. 49 more measured values have no calculated one. A measured peak's assignment to a bonding is itself often inferred, and some were measured on another shell, as Ga's and Ge's 3d. Of the shifts in the first two groups, Si's 36 were 0.20 eV (10.8%) off; O's 12 were 0.50 eV (32.1%) off. As a test of the frozen core, HSE06's shifts between gas molecules were set against all-electron ΔSCF in PySCF: Si 2p was, on average over 5 shifts, 0.26 eV (12%) too large; N 1s was, on average over 5 shifts, 0.07 eV (2%) off; O 1s was, on average over 15 shifts, 0.02 eV (1%) off. In r²SCAN, a cell of twice the area moved six shifts in three clean stacks by up to 0.04 eV (4% of a shift of 1 eV), and a 4 × 4 mesh of k-points by up to 0.01. A shift between two layers includes this model's interface dipole. Its error can only be judged from the band offsets, which have the functional's own error too. Over this study's defects the size checks average 0.02, 0.03 and 0.07 eV at charges 0, ±1 and ±2 (about 9, 3 and 6% of the initial-state changes), though far-reaching forms have none. At ±3 and ±4, where few have one, the correction for the defect's images averages 0.4 eV (25%). No higher charge has one, so those are the least sure. ", "notes": ["With the defect in charge +1, a neighbouring O has moved into the vacant site; O238 has moved onto the site of N124."], "conventions": "A shift is positive where the binding energy is higher, and counts from a layer's mean line in the clean stack: Si 2p from that of the Si and N 1s and O 1s from that of the amorphous Si₂N₂O. A mean line is that of the layer's regular inner atoms, with their mean initial state and the mean screening of up to three of them. A shift's initial-state part is that of the core's Kohn–Sham level in the ground state, and its final-state part is the rest, which comes from how the hole is screened. Each binding energy is calculated as a difference from the same line in a gas, and put on an absolute scale by the measured Si 2p at 107.3 eV in SiH₄ (as given in Ozaki, arXiv:1607.05544, 2016), N 1s at 405.56 eV in NH₃ (as given in Huang, J. Chem. Theory Comput., 20, 7990, 2024) and O 1s at 539.9 eV in H₂O (as given in Huang, J. Chem. Theory Comput., 20, 7990, 2024). A shift uses no measured value. The valence edge of Si is its bulk's, at the layer's middle in the clean stack, in each functional's own bands, and a crystal's includes spin–orbit coupling. Its distance from this cell's last filled level is our DFT code's, with r²SCAN's for PBEsol. A measurement from the Fermi level is higher by that level's height over the edge. An IAO charge is an atom's charge in our DFT code's intrinsic atomic orbitals, in HSE06, without the hole. Atoms keep their numbers in the clean stack. A depth counts from the plane that divides two layers, which an interface's own atoms can lie on either side of. Both interfaces are Si(001) under Si₂N₂O. Added atoms follow the last. A change is an atom's binding energy with the defect, less its own in the clean stack. Places in Å count from the defect's centre, with z across the layers. A size check is what a cell of twice the area, relaxed again, would add to a line's initial-state part, going by the potential at that atom in our DFT code's HSE06. The values don't include it.", "mean_lines_of_the_clean_stack": [{"line": "Si 2p", "layer": "Si", "inner_atoms": 81, "of_which_a_hole_counts_in_the_mean": 1, "shift_eV": "the zero", "Si 2p binding energy from the valence edge of Si, eV": {"HSE06": 99.16, "r²SCAN": 99.3, "PBEsol": 99.62}, "standard_deviation_of_their_initial_state_shifts_in_PBEsol_eV": 0.12, "slope_of_the_layer's_initial_state_shifts_along_z_in_PBEsol_eV_per_nm": -0.03, "part of the line that is screening by the other layers, in the continuum model, eV": 0.02}, {"line": "Si 2p", "layer": "amorphous Si₂N₂O", "inner_atoms": 18, "of_which_a_hole_counts_in_the_mean": 3, "shift_eV": {"HSE06": 2.82, "r²SCAN": 2.94, "PBEsol": 2.61}, "Si 2p binding energy from the valence edge of Si, eV": {"HSE06": 101.98, "r²SCAN": 102.24, "PBEsol": 102.23}, "standard_deviation_of_their_initial_state_shifts_in_PBEsol_eV": 0.3, "slope_of_the_layer's_initial_state_shifts_along_z_in_PBEsol_eV_per_nm": 0.22, "part of the line that is screening by the other layers, in the continuum model, eV": -0.16}, {"line": "N 1s", "layer": "amorphous Si₂N₂O", "inner_atoms": 17, "of_which_a_hole_counts_in_the_mean": 3, "shift_eV": "the zero", "N 1s binding energy from the valence edge of Si, eV": {"HSE06": 397.24, "r²SCAN": 397.48, "PBEsol": 397.77}, "standard_deviation_of_their_initial_state_shifts_in_PBEsol_eV": 0.35, "slope_of_the_layer's_initial_state_shifts_along_z_in_PBEsol_eV_per_nm": 0.22, "part of the line that is screening by the other layers, in the continuum model, eV": -0.17}, {"line": "O 1s", "layer": "amorphous Si₂N₂O", "inner_atoms": 5, "of_which_a_hole_counts_in_the_mean": 3, "shift_eV": "the zero", "O 1s binding energy from the valence edge of Si, eV": {"HSE06": 531.49, "r²SCAN": 531.83, "PBEsol": 531.99}, "standard_deviation_of_their_initial_state_shifts_in_PBEsol_eV": 0.11, "slope_of_the_layer's_initial_state_shifts_along_z_in_PBEsol_eV_per_nm": 0.22, "part of the line that is screening by the other layers, in the continuum model, eV": -0.15}], "the_same_atoms_in_the_clean_stack": [{"atom": "Si217", "place": "1.6 Å into the amorphous Si₂N₂O from interface 2", "bonds_angstrom": {"N132": 1.698, "N163": 1.701, "N130": 1.707, "N124": 1.724}, "iao_charge": 1.5, "Si 2p shift, eV": {"HSE06": 2.13, "r²SCAN": 2.23, "PBEsol": 1.95}, "parts_of_PBEsol's_shift_eV": {"initial_state": 0.68, "final_state": 1.27}}, {"atom": "N164", "place": "2.1 Å into the amorphous Si₂N₂O from interface 2", "bonds_angstrom": {"Si187": 1.699, "Si218": 1.707, "Si179": 1.769}, "bond_angles_degrees": [111, 119, 128], "iao_charge": -1.14, "N 1s shift, eV": {"HSE06": -0.21, "r²SCAN": -0.21, "PBEsol": -0.19}, "parts_of_PBEsol's_shift_eV": {"initial_state": -0.16, "final_state": -0.03}}, {"atom": "O230", "place": "4.2 Å into the amorphous Si₂N₂O from interface 2", "bonds_angstrom": {"Si205": 1.589, "Si204": 1.606}, "bond_angles_degrees": [114], "iao_charge": -0.9, "O 1s shift, eV": {"HSE06": 0.35, "r²SCAN": 0.33, "PBEsol": 0.32}, "parts_of_PBEsol's_shift_eV": {"initial_state": 0.2, "final_state": 0.12}}], "with_the_defect": [{"charge": "+1", "net_spin_moment_mu_B": 0, "Fermi levels at which our DFT code's HSE06 has it lowest of the charges that stayed at the defect, in eV over the valence edge of Si where that layer comes nearest, in a gap of 1.13 eV": [0.0, 1.12], "place": "0.7 Å into the amorphous Si₂N₂O from interface 2", "new_bonds_angstrom": {"Si6–Si203": 2.36, "Si7–O238": 1.72, "N140–Si179": 1.78, "N164–Si203": 1.78, "Si217–O238": 1.67}, "broken_bonds_angstrom": {"Si6–O238": 3.4, "N164–Si179": 3.21, "Si203–O238": 2.9}, "atoms_with_a_hole": [{"atom": "Si217", "which": "1.6 Å from the defect's centre", "place": "1.4 Å into the amorphous Si₂N₂O from interface 2", "bonds_angstrom": {"O238": 1.672, "N132": 1.688, "N163": 1.696, "N130": 1.706}, "iao_charge": 1.57, "Si 2p shift, eV": {"HSE06": 2.66, "r²SCAN": 2.75, "PBEsol": 2.42}, "parts_of_PBEsol's_shift_eV": {"initial_state": 1.08, "final_state": 1.34}, "change_eV": {"HSE06": 0.52, "r²SCAN": 0.52, "PBEsol": 0.47}, "parts_of_PBEsol's_change_eV": {"initial_state": 0.4, "final_state": 0.07}, "size_check_eV": 0.03}, {"atom": "N164", "which": "4.3 Å from the defect's centre", "place": "1.7 Å into the amorphous Si₂N₂O from interface 2", "bonds_angstrom": {"Si218": 1.687, "Si187": 1.704, "Si203": 1.778}, "bond_angles_degrees": [92, 121, 130], "iao_charge": -1.13, "N 1s shift, eV": {"HSE06": -0.2, "r²SCAN": -0.21, "PBEsol": -0.19}, "parts_of_PBEsol's_shift_eV": {"initial_state": 0.01, "final_state": -0.2}, "change_eV": {"HSE06": 0.01, "r²SCAN": 0.0, "PBEsol": 0.0}, "parts_of_PBEsol's_change_eV": {"initial_state": 0.17, "final_state": -0.17}, "size_check_eV": 0.14}, {"atom": "O230", "which": "3.8 Å from the defect's centre", "place": "4.0 Å into the amorphous Si₂N₂O from interface 2", "bonds_angstrom": {"Si205": 1.589, "Si204": 1.601}, "bond_angles_degrees": [120], "iao_charge": -0.91, "O 1s shift, eV": {"HSE06": 0.77, "r²SCAN": 0.74, "PBEsol": 0.71}, "parts_of_PBEsol's_shift_eV": {"initial_state": 0.56, "final_state": 0.15}, "change_eV": {"HSE06": 0.42, "r²SCAN": 0.41, "PBEsol": 0.38}, "parts_of_PBEsol's_change_eV": {"initial_state": 0.36, "final_state": 0.02}, "size_check_eV": 0.07}], "near_atoms_angstrom": {"O238": [0.15, 0.0, 0.34], "Si217": [1.38, -0.42, -0.71], "Si7": [1.27, 0.26, 1.62], "N130": [2.53, 0.11, 0.43], "Si203": [-2.47, -0.53, -0.77], "N163": [1.47, 0.45, -2.17], "N132": [1.43, -2.09, -0.95], "N147": [-1.49, -1.9, -1.26], "Si200": [-0.1, -2.84, -0.97], "O244": [0.46, 2.8, -1.04], "O241": [-2.37, 0.76, -1.79], "Si205": [0.74, 1.98, -2.41], "Si6": [-3.06, 0.04, 1.44], "N142": [-0.17, -3.57, 0.65], "Si18": [1.21, -1.62, 3.03], "O230": [-0.58, 1.85, -3.28], "Si17": [1.3, 2.25, 2.86], "N164": [-3.89, -1.58, -1.02]}, "PBEsol's initial-state changes of the near atoms' lines, with no hole, eV": {"O238 1s": 0.43, "Si217 2p": 0.4, "Si7 2p": 0.05, "N130 1s": 0.18, "Si203 2p": 0.21, "N163 1s": 0.19, "N132 1s": 0.1, "N147 1s": 0.1, "Si200 2p": 0.04, "O244 1s": 0.18, "O241 1s": 0.35, "Si205 2p": 0.19, "Si6 2p": -0.23, "N142 1s": 0.02, "Si18 2p": 0.03, "O230 1s": 0.36, "Si17 2p": 0.0}}], "agreement_of_the_functionals_on_the_changes": {"margin": 0.1, "all methods": {"on_each_atom's_sign": {"agree": 2, "disagree": 0, "too_close_to_tell": 1}, "on_each_pair's_order": {"agree": 2, "disagree": 0, "too_close_to_tell": 1}}, "r²SCAN against HSE06": {"on_each_atom's_sign": {"agree": 2, "disagree": 0, "too_close_to_tell": 1}, "on_each_pair's_order": {"agree": 2, "disagree": 0, "too_close_to_tell": 1}, "mean_difference": -0.00667, "mean_absolute_difference_as_percent_of_the_mean_size": 2.1, "mean_absolute_difference_in_changes_between_atoms_as_percent_of_their_mean_size": 2.0}, "PBEsol against HSE06": {"on_each_atom's_sign": {"agree": 2, "disagree": 0, "too_close_to_tell": 1}, "on_each_pair's_order": {"agree": 2, "disagree": 0, "too_close_to_tell": 1}, "mean_difference": -0.0333, "mean_absolute_difference_as_percent_of_the_mean_size": 10.5, "mean_absolute_difference_in_changes_between_atoms_as_percent_of_their_mean_size": 7.8}}, "median minutes for one hole on 32 CPUs, with each functional starting from the last one's orbitals": {"PBEsol": 2.8, "r²SCAN": 3.8, "HSE06": 18.2}, "run_times": ["single points of the ground state in VASP, in PBEsol, then r²SCAN, then HSE06, 2 runs (243 to 244 atoms): 1,973 to 2,031 s each on 32 vCPUs (AMD EPYC).", "single points with a core hole in VASP, in PBEsol, then r²SCAN, then HSE06, 16 runs (243 to 244 atoms): 965 to 1,942 s each on 32 vCPUs (AMD EPYC, Intel Xeon)."]}